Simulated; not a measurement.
{"formula": "HfZr3C2Se2", "space_group": "P3m1", "property": "electric field gradients and quadrupole couplings", "method": {"name": "r²SCAN", "program": "dft", "known_error": "In our tests on 74 crystals, 83 quadrupole couplings of various elements lay typically 10% from the measured ones, and within 25% four times in five, though small ones can be far off."}, "notes": ["The gradients are for atoms at rest. Vzz is the tensor's principal value of largest size. A coupling is the size of eQVzz/h, for the isotope's tabulated quadrupole moment Q (Stone, IAEA, INDC(NDS)-0833, 2021). A site's number counts its element's sites in the structure's order.", "Spin–orbit coupling is left out, which can move the gradients at and beside Hf. In our tests it moved some heavy elements' by next to nothing, and Bi's in Bi₂Se₃ by over half."], "structure": {"cell": {"a": 3.47, "c": 12.533}, "sites": [["Hf", "1a", 0, 0, 0], ["Zr", "1a", 0, 0, 0.3086], ["Zr", "1b", "1/3", "2/3", 0.5003], ["Zr", "1b", "1/3", "2/3", 0.8104], ["C", "1c", "2/3", "1/3", 0.4041], ["C", "1c", "2/3", "1/3", 0.9094], ["Se", "1a", 0, 0, 0.6557], ["Se", "1b", "1/3", "2/3", 0.1521]], "relaxed_in": "r²SCAN", "starting_structure": "a calculated one from the Open Quantum Materials Database"}, "values": {"sites": {"Hf": {"Vzz_1e21_V_per_m2": 5.43, "asymmetry": 0.0, "Vzz_axis": "along c", "isotope": "177Hf", "quadrupole_coupling_size_MHz": 443, "highest_NQR_line_MHz": 94.9}, "Zr1": {"Vzz_1e21_V_per_m2": 2.09, "asymmetry": 0.0, "isotope": "91Zr", "quadrupole_coupling_size_MHz": 8.88, "highest_NQR_line_MHz": 2.66}, "Zr2": {"Vzz_1e21_V_per_m2": 1.75, "asymmetry": 0.0, "isotope": "91Zr", "quadrupole_coupling_size_MHz": 7.47, "highest_NQR_line_MHz": 2.24}, "Zr3": {"Vzz_1e21_V_per_m2": 1.27, "asymmetry": 0.0, "isotope": "91Zr", "quadrupole_coupling_size_MHz": 5.41, "highest_NQR_line_MHz": 1.62}, "C1": {"Vzz_1e21_V_per_m2": 0.34, "asymmetry": 0.0}, "C2": {"Vzz_1e21_V_per_m2": 0.26, "asymmetry": 0.0}, "Se1": {"Vzz_1e21_V_per_m2": 7.4, "asymmetry": 0.0}, "Se2": {"Vzz_1e21_V_per_m2": 7.62, "asymmetry": 0.0}}}, "ground_state": {"method": "r²SCAN", "program": "dft", "energy_above_hull_meV_per_atom": 0, "magnetic_order": "none"}, "notes_on_the_results": {"notes": ["At Zr1, Zr2, Zr3, C1, C2, Se1 and Se2, a coarser mesh of k-points may change the gradient by up to a quarter, or by 0.04 × 10²¹ V/m² where it is small."]}, "run_times": {"this_property": ["r²SCAN single point with electric field gradients, 2 runs (8 atoms): 14 s (1,620 k-points) and 33 s (3,888 k-points) on 16 vCPUs (AMD EPYC)."]}}